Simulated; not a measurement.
{"formula": "InGa7As8", "space_group": "F-43m", "property": "point defect", "of": {"defect": "interstitial H"}, "method": {"name": "r²SCAN supercell at one k-point, searched from several starting structures in PBEsol, corrected for its size, and set against HSE06's band edges", "program": "VASP 6.6.1, with our DFT code for the band edges and the permittivity, and pydefect 0.10.1 for the correction", "known_error": "Hydrogen's levels were 0.07 eV from measured ones on average in eight semiconductors; formation energies were 0.5 eV off for Schottky and Frenkel pairs, nearly all in halides, and a like calculation of neutral oxygen vacancies was 0.8 eV off."}, "notes": ["Charges from +1 to −1 were calculated, in a supercell of 64 atoms whose images lie 11.4 Å apart. There, at one mean-value k-point, away from Γ, VASP relaxed twelve defect structures with PBEsol, and then, with r²SCAN, the best at each charge that the defect held. A relaxation stops, often at its first step in the second functional, once it is predicted to gain under 4 meV more in the first or 8 meV in the second, and that gain is counted. One that runs out of steps may have up to 50 meV left. The size correction (after Kumagai and Oba) uses a static permittivity of 14.1.", "H₂ is taken as no richer than at 1000 K and 1 bar, and all else is at 0 K.", "Only its likeliest places were calculated, so a lower one may have been missed. Only the nearest neighbours are listed, so longer bonds may be left out."], "values": {"host_band_gap_eV": 1.05, "stable_charges": [1, -1], "transition_levels": [{"charges": "+1/-1", "above_valence_band_eV": 0.76, "below_conduction_band_eV": 0.29}], "formation_energy_with_fermi_level_at_valence_band_top_eV": {"+1": 1.42, "-1": 2.94}, "formation_energy_with_fermi_level_in_mid_gap_eV": 1.95, "growth_for_these_energies": {"favours_the_defect": "most", "chemical_potentials_from_elements_at_0_K_eV": {"H": -0.71}, "in_equilibrium_with": ["H₂ gas at 1000 K and 1 bar"]}}, "structure": {"cell": {"a": 11.448}, "sites": [["In", "4a", 0, 0, 0], ["Ga", "4b", 0.5, 0.5, 0.5], ["Ga", "24g", 0.0001, 0.25, 0.25], ["As", "16e", 0.1298, 0.1298, 0.1298], ["As", "16e", 0.625, 0.625, 0.625]], "relaxed_in": "r²SCAN", "starting_structure": "an ordered model of a disordered alloy, made by putting other elements into a structure from the Materials Project or the Crystallography Open Database and relaxing it with the learned potential PET-OMat"}, "ground_state": {"method": "r²SCAN", "program": "our DFT code", "energy_above_hull_meV_per_atom": 14, "magnetic_order": "none"}, "notes_on_the_results": {"notes": ["Aligned by the mean electrostatic potential, HSE06's valence-band top lies 0.16 eV below r²SCAN's, and its conduction-band bottom 0.23 eV above r²SCAN's, whose gap is 0.66 eV with the supercell's settings. Unless it is said below, a deep level stays put while those edges move, so its depth changes by that edge's shift.", "The level (+1/−1) takes more than one electron at once (negative U), and there the charge 0 lies 0.29 eV higher by a hydrogen-like estimate.", "At a charge of +1, it has 1 As at 1.50 Å. At a charge of −1, it has 1 Ga at 1.63 Å.", "The remaining notes are on the crystal's structure and ground state.", "At its size, the gap in r²SCAN is typically 20 to 40% too narrow, by our tests, and can be under half the real one."]}, "run_times": {"this_property": ["Our DFT code, r²SCAN single point (16 atoms, 3×3×3 k-mesh): 6 s on 4 vCPUs (AMD EPYC).", "Our DFT code, HSE06 single point (16 atoms, 4×4×4 k-mesh): 68 s on 16 vCPUs (AMD EPYC).", "Our DFT code, r²SCAN single point with band energies (16 atoms, 4×4×4 k-mesh, bands at 4 k-points): 10 s on 4 vCPUs (AMD EPYC).", "Our DFT code, r²SCAN DFPT Γ-point phonons, permittivity and Born charges with their ground state (16 atoms, 5×5×5 k-mesh, 5×5×5 k-mesh for the density and further k-points of its own for the field's response): 1.9 min on 16 vCPUs (AMD EPYC).", "pydefect, finite-size charge corrections, 12 runs: 2 to 4 s each on 4 vCPUs, summing to 28 s.", "Its runs, timed or not, include those on the perfect crystal, and any on an element, but not those behind its hull of competing phases."]}}